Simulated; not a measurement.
{"formula": "CaSc2Mg", "space_group": "P4mm", "property": "relaxed structure and formation energy", "method": {"name": "r²SCAN", "program": "our DFT code", "known_error": "On alloys and other crystals with few anions or none in our tests, it missed measured formation enthalpies by 0.05 eV per atom and volumes by 1.5% on average. Its competing phases and elements may have used any of our builds. Put on one zero, their energies agreed within 0.13 meV per atom in nine of ten, but about one magnetic run in fifty ended in another state."}, "notes": ["A learned potential took the relaxation's first steps, and DFT finished it. No distortion of lower symmetry was looked for, except any that an order of spins or orbitals brings, so the crystal may be unstable against one.", "The hull is built from a list of measured and predicted phases of these elements, in the same method. Most of those were relaxed by a learned potential and then loosely by DFT, which in a few left the potential's cell as it was.", "In our tests the cohesive energies of 22 transition metals missed by 0.4 eV per atom on average, and a compound carries its elements' errors in proportion.", "The states at the Fermi level are averaged over about 0.1 eV.", "A label such as Sc1 counts that element's sites, in the structure's order.", "The formation energy is relative to fcc Ca, hcp Sc (ferromagnetic in r²SCAN, unlike the real metal; the moments lower that metal by about 40 meV per Sc atom) and hcp Mg.", "Our list of phases has no other structure of this formula, so none was compared.", "r²SCAN can give a metal moments that are too large, or that the real one lacks, and can choose the wrong order."], "caution": "Some of these results are doubtful; see the notes after them.", "structure": {"cell": {"a": 3.494, "c": 9.142}, "sites": [["Ca", "1a", 0, 0, 0], ["Sc", "1a", 0, 0, 0.481], ["Sc", "1b", 0.5, 0.5, 0.704], ["Mg", "1b", 0.5, 0.5, 0.2642]], "relaxed_in": "r²SCAN", "before_relaxation": {"source": "a calculated one from the Alexandria database", "space_group": "P4mm", "cell": {"a": 3.44, "c": 9.315}, "sites": [["Ca", "1a", 0, 0, 0], ["Sc", "1a", 0, 0, 0.49], ["Sc", "1b", 0.5, 0.5, 0.7101], ["Mg", "1b", 0.5, 0.5, 0.2684]]}}, "values": {"formation_energy_eV_per_atom": 0.052, "energy_above_hull_meV_per_atom": 102, "cohesive_energy_eV_per_atom": 2.91, "band_gap_eV": 0.0, "states_at_fermi_level_per_eV_per_atom": 0.8, "unenhanced_sommerfeld_coefficient_mJ_per_K2_per_mol_of_atoms": 1.89, "density_g_per_cm3": 2.3, "volume_Å3_per_atom": 27.9, "magnetic_order": "ferromagnetic", "kind_of_order_is_decided_in_this_method": false, "net_moment_μB_per_formula_unit": 1.22, "dimensions_of_bonding": 3, "is_polar": true, "nearest_neighbours_Å": {"Sc–Mg": 3.17, "Sc–Sc": 3.2, "Ca–Mg": 3.46}, "neighbours": {"Ca": "4 Mg at 3.46 Å, 4 Ca at 3.49 Å and 4 Sc at 3.66 Å [cuboctahedron]", "Sc1": "4 Mg at 3.17 Å and 8 Sc (4 at 3.20 and 4 at 3.49 Å) [cuboctahedron]", "Sc2": "8 Sc (4 at 3.20 and 4 at 3.49 Å) and 4 Ca at 3.66 Å", "Mg": "4 Sc at 3.17 Å, 4 Ca at 3.46 Å and 4 Mg at 3.49 Å [cuboctahedron]"}, "lowest_mixture_of_other_formulas": [{"formula": "Sc", "share_of_atoms": 0.5}, {"formula": "CaMg2", "space_group": "P6_3/mmc", "share_of_atoms": 0.375, "formation_energy_eV_per_atom": -0.131, "structure_is_from": "the Materials Project"}, {"formula": "Ca", "share_of_atoms": 0.125}], "energy_above_that_mixture_meV_per_atom": 102}, "repeats": [{"of": "relaxation and ground state", "report": ["VASP relaxed CaSc₂Mg again in r²SCAN, from our DFT code's structure but with its own starting spins, with VASP's own PAW files and energies of the elements. Our DFT code's values are in brackets.", "It has space group P4mm, with a = 3.491 Å (3.494 Å), c = 9.140 Å (9.142 Å), and no atom shifted by more than 0.003 Å within the cell.", "Formation energy: 0.052 eV per atom (0.052).", "Volume: 27.84 Å³ per atom (27.90).", "Gap: 0.00 eV (0.00).", "Net moment: 1.21 μB per formula unit (1.22).", "Largest site moment: 0.43 μB (0.43).", "Magnetism: undecided, since the lowest states are too close to rank with confidence. One has opposed spins and no net moment, and the results here are for another, which is ferromagnetic, with a net moment of 1.21 μB per formula unit (μ₀M = 0.127 T). The moments within atomic spheres, whose radii are about 0.4 of each atom's shortest bond and so grow with it, are Sc1 0.34, Sc2 0.43 μB.", "This is the lowest state found from 11 collinear starts. On the structure relaxed from parallel spins, rougher runs with fewer k-points give the states these energies in meV per Sc, by the share of pairs that are opposed: parallel, 0; none of Sc1–Sc2 at 3.20 Å, none of Sc1–Sc1 at 3.49 Å, none of Sc2–Sc2 at 3.49 Å and all of Sc1–Sc2 at 7.52 Å, +2.7; half of Sc2–Sc2 at 3.49 Å (0.3 μB on only half of the Sc), +22. With each relaxed and with the full k-points, the best other state lies 0.8 meV per Sc higher. The list leaves out further states, from +27 up."], "run_times": {"this_calculation": ["The learned potential PET-OMat, finite-difference Hessian to precondition DFT's relaxation, 3 runs: from 9 s (8 atoms) to 10 s (4 atoms) on 4 vCPUs (AMD EPYC), summing to 29 s."]}}], "notes_on_the_results": {"notes": ["The magnetic order is undecided, since the lowest states are too close to rank with confidence."]}, "run_times": {"relaxation_and_ground_state": ["The learned potential PET-MAD, first guess at the structure, which DFT may not use (4 atoms): 13 s on 4 vCPUs (AMD EPYC).", "Our DFT code, r²SCAN single point, 11 runs: from 7 s (4 atoms, 294 k-points, light settings) to 54 s (16 atoms, 72 k-points, spin-polarised, light settings) on 4 vCPUs (Intel Xeon), summing to 5.2 min.", "Our DFT code, r²SCAN single point, 3 runs (spin-polarised): from 34 s (16 atoms, 72 k-points, light settings) to 40 s (8 atoms, 968 k-points) on 16 vCPUs (Intel Xeon), summing to 1.8 min.", "Our DFT code, r²SCAN relaxation (4 atoms, 324 k-points, spin-polarised, 6 steps): 45 s on 4 vCPUs (Intel Xeon).", "Our DFT code, r²SCAN relaxation, 3 runs (spin-polarised): from 19 s (8 atoms, 162 k-points, 5 steps) to 88 s (4 atoms, 1,936 k-points, 6 steps) on 16 vCPUs (Intel Xeon), summing to 3.0 min.", "Our DFT code, r²SCAN single point (4 atoms, 294 k-points, spin-polarised, light settings): 41 s on 4 vCPUs (Intel Xeon).", "Our DFT code, r²SCAN single point with band energies (4 atoms, 1,936 k-points, bands at 186 k-points, spin-polarised): 51 s on 16 vCPUs (Intel Xeon).", "Together these used 2.0 vCPU-hours."]}}